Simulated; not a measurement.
{"formula": "In3Sn2Bi", "space_group": "P2_1/m", "property": "electric field gradients and quadrupole couplings", "method": {"name": "r²SCAN", "program": "dft", "known_error": "In our tests on 74 crystals, 83 quadrupole couplings of various elements lay typically 10% from the measured ones, and within 25% four times in five, though small ones can be far off."}, "notes": ["The gradients are for atoms at rest. Vzz is the tensor's principal value of largest size. A coupling is the size of eQVzz/h, for the isotope's tabulated quadrupole moment Q (Stone, IAEA, INDC(NDS)-0833, 2021, and for Bi arXiv:2503.19488). A site's number counts its element's sites in the structure's order. The gradients are calculated with harder PAW data than usual, which can change the gradients at elements other than Bi by about a tenth.", "Spin–orbit coupling is left out, which can move the gradients at and beside In, Sn and Bi. In our tests it moved some heavy elements' by next to nothing, and Bi's in Bi₂Se₃ by over half.", "The remaining notes are on the crystal's structure and ground state.", "r²SCAN puts grey tin, the reference for Sn, about 0.1 eV per atom too far below white tin, the metal (against the real difference in Mehl et al., arXiv:2010.07168). So a metal's formation energy can be about 0.1 eV too high for each Sn atom, as our fit to measured intermetallics also finds, with a wide scatter. That changes its energy above the hull only where elemental Sn is a competing phase."], "caution": "The crystal's structure or ground state is in some doubt; see the notes after the results.", "structure": {"cell": {"a": 7.127, "b": 5.728, "c": 8.86, "beta": 110.91}, "sites": [["In", "2e", 0.0861, 0.25, 0.459], ["In", "2e", 0.7482, 0.25, 0.135], ["In", "2e", 0.7559, 0.25, 0.6215], ["Sn", "2e", 0.0724, 0.25, -0.0314], ["Sn", "2e", 0.4025, 0.25, 0.2913], ["Bi", "2e", 0.4166, 0.25, 0.7915]], "relaxed_in": "r²SCAN", "starting_structure": "a calculated one from the Alexandria database"}, "values": {"sites": {"In1": {"Vzz_1e21_V_per_m2": 3.91, "asymmetry": 0.76, "isotope": "115In", "quadrupole_coupling_size_MHz": 73.0, "highest_NQR_line_MHz": 11.6}, "In2": {"Vzz_1e21_V_per_m2": 3.75, "asymmetry": 0.4, "isotope": "115In", "quadrupole_coupling_size_MHz": 69.9, "highest_NQR_line_MHz": 11.5}, "In3": {"Vzz_1e21_V_per_m2": 1.69, "asymmetry": 0.36, "isotope": "115In", "quadrupole_coupling_size_MHz": 31.5, "highest_NQR_line_MHz": 5.2}, "Sn1": {"Vzz_1e21_V_per_m2": -12.0, "asymmetry": 0.27}, "Sn2": {"Vzz_1e21_V_per_m2": -11.8, "asymmetry": 0.61}, "Bi": {"Vzz_1e21_V_per_m2": -37.0, "asymmetry": 0.17, "Vzz_axis": "towards a neighbouring In", "isotope": "209Bi", "quadrupole_coupling_size_MHz": 378, "highest_NQR_line_MHz": 62.9}}}, "ground_state": {"method": "r²SCAN", "program": "dft", "energy_above_hull_meV_per_atom": 71, "magnetic_order": "none"}, "notes_on_the_results": {"notes": ["By Löwdin's projections, Bi's p orbital along the axis of Vzz holds 1.12 electrons, and the two across it 0.99 each on average. These counts move charge from anions to cations, so they compare only between sites with like neighbours, and to about 0.03 electron. In our tests an imbalance of under 0.2 electron followed the gradient poorly.", "At In1, In2, In3, Sn1 and Sn2, a coarser mesh of k-points may change the gradient by up to a quarter, or by 0.04 × 10²¹ V/m² where it is small.", "The remaining notes are on the crystal's structure and ground state.", "The crystal's relaxation moved far from the starting structure."]}, "run_times": {"this_property": ["r²SCAN single point with electric field gradients, 2 runs (12 atoms, 800 eV cutoff): 32 s (270 k-points) and 2.1 min (560 k-points) on 16 vCPUs.", "r²SCAN single point (12 atoms, 270 k-points): 40 s on 16 vCPUs (Intel Xeon).", "Together these used 53 vCPU-minutes."]}}